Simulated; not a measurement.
{"formula": "La2CoPt3Si4", "space_group": "P-4m2", "property": "altermagnetism and spin splitting", "method": {"name": "r²SCAN", "program": "dft", "known_error": "Its classing of a given order agreed with a second analysis for all 137 antiferromagnets in our tests, so it is as sure as the calculated order and structure."}, "notes": ["In the calculated order, spins are opposed in all of the Co–Co pairs at 4.24 Å and in none at 6.00 Å. The real crystal's pattern can be another.", "The values leave out spin–orbit coupling.", "The remaining notes are on the crystal's structure and ground state.", "r²SCAN can give a metal moments that are too large, or that the real one lacks, and can choose the wrong order."], "structure": {"cell": {"a": 4.243, "c": 9.922}, "sites": [["La", "2g", 0, 0.5, 0.2509], ["Co", "1a", 0, 0, 0], ["Pt", "1b", 0.5, 0.5, 0], ["Pt", "2g", 0, 0.5, 0.6225], ["Si", "1c", 0.5, 0.5, 0.5], ["Si", "1d", 0, 0, 0.5], ["Si", "2g", 0, 0.5, 0.8769]], "relaxed_in": "r²SCAN", "starting_structure": "a calculated one from the Alexandria database"}, "values": {"is_altermagnet": false, "largest_spin_moment_within_a_sphere_μB": 1.44}, "ground_state": {"method": "r²SCAN", "program": "dft", "energy_above_hull_meV_per_atom": 0, "magnetic_order": "antiferromagnetic"}, "notes_on_the_results": {"notes": ["It isn't an altermagnet, since a translation takes one spin's atoms to the other's, which makes the two spins' bands the same at every k-point. None of the orders that were searched is one."]}}